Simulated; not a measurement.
{"formula": "BaLa2In2", "space_group": "P4/mbm", "property": "a calculation that gave no result", "of": {"calculation": "magnetocrystalline anisotropy", "settings": {"functional": "r2SCAN", "self-consistent": false}}, "method": {"name": "magnetocrystalline anisotropy, for the crystal as relaxed in r²SCAN", "program": "dft"}, "caution": "The crystal's structure or ground state is in some doubt; see the notes after the results.", "structure": {"cell": {"a": 9.657, "c": 3.67}, "sites": [["Ba", "2a", 0, 0, 0], ["La", "4g", 0.1175, 0.6175, 0], ["In", "4h", 0.3231, 0.8231, 0.5]], "relaxed_in": "r²SCAN", "starting_structure": "a calculated one from the Alexandria database"}, "ground_state": {"method": "r²SCAN", "program": "dft", "energy_above_hull_meV_per_atom": 43, "magnetic_order": "ferromagnetic", "kind_of_order_is_decided_in_this_method": false}, "notes_on_the_results": {"notes": ["The anisotropy is not settled, since the spins' response to spin–orbit coupling could not be solved.", "The remaining notes are on the crystal's structure and ground state.", "The magnetic order is undecided, since the lowest states are too close to rank with confidence. DFT often gives a metal weak moments that the real one lacks, so this one's may not be real."]}, "run_times": {"this_calculation": ["r²SCAN single point with force-theorem magnetic anisotropy, stopped by an error (10 atoms, 108 k-points, spin-polarised): 48 s on 16 vCPUs (AMD EPYC)."]}}